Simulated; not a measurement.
{"formula": "LiSbF6", "space_group": "R-3", "property": "band gap under pressure", "method": {"name": "r²SCAN, from cells of slightly less and more volume with the shape and atoms relaxed, at 0 K", "program": "dft", "known_error": "In our tests of r²SCAN on nine mostly stiff crystals without moments, the gap's dE/d ln V was on average 1.0 eV from the measured one and its dE/dP 7 meV per GPa, though a soft crystal's error per GPa can be many times that."}, "notes": ["The slopes leave out spin–orbit coupling, which can change them.", "The remaining notes are on the crystal's structure and ground state.", "The gap of a halide in r²SCAN is typically 25 to 35% too narrow, by our tests."], "caution": "Some of these results are doubtful; see the notes after them.", "structure": {"cell": {"a": 5.09, "c": 13.609}, "sites": [["Li", "3a", 0, 0, 0], ["Sb", "3b", 0, 0, 0.5], ["F", "18f", 0.0113, 0.3856, 0.2471]], "relaxed_in": "r²SCAN", "starting_structure": "a calculated one from the Materials Project"}, "values": {"gap_slope_with_pressure_meV_per_GPa": 28.6, "gap_slope_with_log_volume_eV": -0.46, "least_direct_gap_slope_with_log_volume_eV": -0.79, "hydrostatic_bulk_modulus_GPa": 16.0}, "ground_state": {"method": "r²SCAN", "program": "dft", "energy_above_hull_meV_per_atom": 0, "band_gap_eV": 6.25, "band_gap_with_spin_orbit_eV": 6.25, "magnetic_order": "none"}, "notes_on_the_results": {"notes": ["With 2% less and more volume (steps of 0.02 in ln V), and the shape and atoms relaxed, the pressure changes by +0.35 and −0.29 GPa, which is a bulk modulus of 16.0 GPa. Each 1% of volume changes a by 0.49% and c by 0.02%.", "The r²SCAN gap changes by +8 meV when squeezed and by −10 meV when stretched, so dE/d ln V is −0.46 eV and dE/dP is 28.6 meV per GPa.", "The least direct gap changes by +15 meV when squeezed and by −17 meV when stretched, so its dE/d ln V is −0.79 eV and its dE/dP is 49.4 meV per GPa.", "A slope of under 1 eV in the volume is within the method's error, so even its sign is unsure.", "The remaining notes are on the crystal's structure and ground state.", "Learned potentials relaxed some other structures of this formula and put them higher, and DFT didn't calculate them, so one may still be lower."]}, "run_times": {"this_property": ["r²SCAN relaxation in a fixed cell, 7 runs (8 atoms, 432 k-points): from 5 s (1 step) to 12 s (4 steps) on 16 vCPUs (AMD EPYC), summing to 51 s.", "r²SCAN single point with band energies, 3 runs (8 atoms, 98 k-points): from 6 s (bands at 42 k-points) to 7 s (bands at 41 k-points) on 4 vCPUs (AMD EPYC), summing to 20 s.", "Together these used 15 vCPU-minutes."]}}